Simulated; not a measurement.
{"formula": "ScCo2GaC", "space_group": "Cmcm", "property": "Bader charges", "method": {"name": "r²SCAN, with Bader's analysis of the density", "program": "our DFT code", "known_error": "In our tests on over 100 crystals, our DFT code's and VASP's mean charges of an element differed by 0.01 e in the median, and by about 0.3 e at most, in perchlorates, where our DFT code's match a calculation with all the electrons."}, "notes": ["A Bader charge is not an oxidation state: in a salt it's usually smaller, and in an alloy it also counts how the atoms share the space.", "Our own script averages the atoms' charges, and gives any maximum of the density on a bond between two like atoms of a non-metal or metalloid to those atoms.", "Electrons between the atoms, as in an electride, count as an atom's unless the density has a maximum there.", "The remaining notes are on the crystal's structure and ground state.", "r²SCAN puts the magnetic metals Cr, Fe and Co too low in energy beside many of their compounds, so one that has been made can seem unstable, most of all where that element is among its competing phases."], "caution": "The crystal's structure or ground state is in some doubt; see the notes after the results.", "structure": {"cell": {"a": 3.578, "b": 10.407, "c": 6.771}, "sites": [["Sc", "4c", 0, 0.4579, 0.25], ["Co", "8f", 0, 0.1599, 0.0585], ["Ga", "4c", 0, 0.7366, 0.25], ["C", "4a", 0, 0, 0]], "relaxed_in": "r²SCAN", "starting_structure": "a calculated one, made by putting other elements into a structure from the Materials Project or the Crystallography Open Database and relaxing it with the learned potential PET-OMat"}, "values": {"mean_charges_e": {"Sc": 1.74, "Co": -0.16, "Ga": -0.14, "C": -1.29}, "mean_basin_volumes_Å3": {"Sc": 10.4, "Co": 12.8, "Ga": 14.3, "C": 12.7}}, "ground_state": {"method": "r²SCAN", "program": "our DFT code", "energy_above_hull_meV_per_atom": 73, "magnetic_order": "antiferromagnetic", "kind_of_order_is_decided_in_this_method": false}, "notes_on_the_results": {"notes": ["The remaining notes are on the crystal's structure and ground state.", "The magnetic order is undecided, since the lowest states are too close to rank with confidence. DFT often gives a metal weak moments that the real one lacks, so this one's may not be real."]}, "run_times": {"this_property": ["Our DFT code, r²SCAN single point with Bader charges (20 atoms, 400 k-points, spin-polarised): 95 s on 16 vCPUs (AMD EPYC)."]}}